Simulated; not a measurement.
{"formula": "ScPdCuAu", "space_group": "I-4m2", "property": "orbital make-up of the electronic states", "method": {"name": "r²SCAN, with Löwdin's projections of the states", "program": "our DFT code", "known_error": "In our tests on 61 crystals, our DFT code and VASP agreed within 0.05 eV on a centre and 1 point on a share nine times in ten, but another choice of orbitals often changes a share by 10 to 60% of itself, and typically moves a centre by 0.1 eV, or by 0.3 for an early metal's d and 0.7 for a metal's p."}, "notes": ["Our DFT code projects the states on free atoms' orbitals, made orthogonal by Löwdin's method, and our own script averages over energy, so counts and shares are approximate.", "A shell's centre is the mean energy of the middle 80% of its filled states, over all its element's atoms, and its marks are the means around their 10% and 90% points. Its count includes its share of the bonds, so a formally empty shell has one too.", "Energies are from the Fermi level, and states are counted down to −12 eV, or −17 for Sc 3d. A shell may have gaps between its marks, so its centre is a mean and needn't be a level. Weight in a distant band can pull a mark far out, and the centre too.", "Densities of states are of both spins, and are converged to about 5%, except beside narrow peaks and in dips. Those at the Fermi level are averaged over about 0.1 eV, so beside a steep edge they take in its tail.", "The d shell of Sc is wide enough to take in part of the neighbours' states, so its weight in the filled states and at the Fermi level can be too high.", "These states are calculated without spin–orbit coupling, which would split Au 5d."], "caution": "Some of these results are doubtful; see the notes after them.", "values": {"filled_shells": {"Sc 3d": {"electrons_per_atom": 1.9, "centre_eV": -2.78, "lower_mark_eV": -6.0, "upper_mark_eV": -0.3}, "Pd 4d": {"electrons_per_atom": 9.3, "centre_eV": -3.35, "lower_mark_eV": -5.5, "upper_mark_eV": -2.0}, "Cu 3d": {"electrons_per_atom": 9.7, "centre_eV": -2.97, "lower_mark_eV": -4.2, "upper_mark_eV": -2.1}, "Au 5d": {"electrons_per_atom": 9.6, "centre_eV": -5.39, "lower_mark_eV": -6.2, "upper_mark_eV": -3.1}}, "states_at_the_fermi_level_per_eV_per_atom": 0.38, "mean_states_per_eV_per_atom_in_ranges_from_the_fermi_level": {"−1.5 to 0 eV": 0.34, "−0.3 to 0 eV": 0.38, "0 to 0.3 eV": 0.39, "0 to 1.5 eV": 0.54}, "shares_at_the_fermi_level_percent": {"Sc 3d": 46, "Pd 4d": 7, "Cu 3d": 5, "Au 5d": 3, "the rest": 41}, "states_at_the_fermi_level_per_eV_per_atom_of_its_element": {"Sc 3d": 0.69, "Pd 4d": 0.1, "Cu 3d": 0.068, "Au 5d": 0.041}}, "structure": {"cell": {"a": 3.971, "c": 7.985}, "sites": [["Sc", "2a", 0, 0, 0], ["Pd", "2c", 0, 0.5, 0.25], ["Cu", "2b", 0, 0, 0.5], ["Au", "2d", 0, 0.5, 0.75]], "relaxed_in": "r²SCAN", "starting_structure": "a calculated one from the Alexandria database"}, "ground_state": {"method": "r²SCAN", "program": "our DFT code", "energy_above_hull_meV_per_atom": 68, "magnetic_order": "none"}, "notes_on_the_results": {"notes": ["Within 1.5 eV of the Fermi level the density of states, per eV and atom and averaged over about 0.1 eV, is highest (0.85) at +1.25 eV. Within 1.5 eV of the Fermi level it is lowest (0.29) at −0.85 eV.", "The rest of the states lies in shells that aren't named, such as most elements' outer s, or in no orbital, as between the atoms. At the Fermi level it is so large that the named shells are a poor description. Most metals' empty p shells aren't projected on, so their neighbours' counts and shares take in part of that weight."]}, "run_times": {"this_property": ["Our DFT code, r²SCAN single point with density of states (4 atoms, 10×10×10 k-mesh, 19×19×19 k-mesh for the density of states): 40 s on 4 vCPUs (AMD EPYC)."]}}